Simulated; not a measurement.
{"property": "XPS core-level shifts at a defect", "host": "wurtzite GaN", "formula": "GaN", "space_group": "P6_3mc", "defect": "Sc on a site of Ga next to an interstitial H", "symbol": "Sc_Ga–H_i(+1)", "charge": 1, "series": ["Core-level shifts of Sc in wurtzite GaN", "Core-level shifts of the host's atoms around a guest on a site of Ga next to an interstitial H in wurtzite GaN"], "method": "Every value is calculated by DFT, and not measured, in the plane-wave PAW program VASP 6.6.1. The cell has 156 sites, on a lattice from r²SCAN in our DFT code, with one mean-value k-point, a cutoff of 410 eV, a finer grid for the density than usual and the PAW files Ga_d_GW, H, N and Sc_sv. The start is the lowest state of this charge in an earlier search of many sites, shapes and spins, in r²SCAN and HSE06. Its relaxation is in the meta-GGA r²SCAN, as a closed shell. That state's bonds, charges and core levels are used to choose at most three atoms, within 5.5 Å of the defect. On that structure, r²SCAN, the screened hybrid HSE06 and the GGA PBEsol give each one's binding energy as the difference of two total energies (ΔSCF), without and with a whole core hole. Its electron leaves the cell, the valence electrons relax, and the atoms and the other core electrons are held. The hole has no spin, and there is no spin–orbit coupling. Such an energy holds a constant of the PAW file, so only its shift is given, from a reference in the same supercell. Our own code aligns each cell with the perfect one by its far atoms' core levels, and takes out the potential of a charged defect's images, as Kumagai and Oba's point charges (Phys. Rev. B 89, 195205) in the crystal's calculated static permittivity. Bader charges are from critic2, with the smooth valence density summed in the whole density's basins, so they can differ from all-electron ones. The warm-ups start from neutral atoms' density, which in a charged cell draws a harmless warning from VASP's mixer (BRMIX).", "definitions": "A positive shift is to a higher binding energy. It's that between two peaks of one sample, with one Fermi level, in the limit of few defects. A defect that moves the Fermi level also moves all the peaks together, which isn't counted. A charged defect's own potential is counted, with no screening by free carriers or by a nearby defect of the other sign. The initial-state part is from the Kohn–Sham core level in the ground state, and the screening part is the rest, which is negative where the electrons screen the hole better than at the reference. The final state is the one that an SCF with a closed shell reached, and there are no satellites, widths or intensities. Few atoms lie beside a dilute defect, so a shift doesn't show that its peak could be seen. A small v is a vacancy.", "lab_check": "This method missed its lab check, whose mark was a mean miss of 25%. On 36 shifts of a host's atom with one or two known bonds changed, r²SCAN's mean miss was 0.63 eV, or 56% of the measured shifts' mean size (59% in HSE06 and 52% in PBEsol). Of the 34 that were measured at 0.3 eV or more, it gave 33 the right sign and 1 almost no shift, but it gave the smaller shift of Si–H in silicon the wrong sign. All are lines of O, C, Si, Ge or As, so no metal's line was checked, and none was measured at a lone defect in a bulk crystal. They are of the same bond at a surface, at an interface or in a film, where its strain, screening and charge differ. Our shift was too large in 13 of the 14 where our defect was charged (mostly O–H), and too small in 15 of the 22 where it was neutral. On 6 shifts between two forms of a guest, mostly in heavily doped or implanted samples, r²SCAN's mean miss was 2.55 eV (89%), with every sign right. Most of that miss is from two shifts in SiO₂ between forms of opposite charge, which it made about 2.5 times too large.", "known_error": "In our tests in r²SCAN, a cell about twice as large moved 35 shifts at 16 charged defects by a mean 0.02 eV (1.5% of their mean size) and at most 0.08, and 12 shifts at 6 neutral ones by a mean 0.04 eV (6%) and at most 0.15, at a deep defect in silicon. A cutoff of 600 eV with harder PAW files for the light elements moved 20 shifts by a mean 0.01 eV (0.7%). Like atoms' core levels in the perfect cells differ by up to 0.04 eV, and mostly by under 0.01, so a shift of under 0.1 eV means little. Searching 61 defects again, with three times the random moves, found a lower state at 7 of their 183 stable charges (4%).", "notes": ["H has no core level."], "lines": [{"line": "Sc 2p", "atom": "Sc1", "which": "the defect's own Sc", "neighbours_in_r²SCAN": "4 N at 2.04 to 2.15 Å", "Bader_charge_in_r²SCAN_e": 1.9, "against": "the line of Sc_Ga(0) in the same crystal", "shift_eV": {"r²SCAN": 1.02, "HSE06": 1.06, "PBEsol": 0.96}, "agreement_between_methods": "The three methods agree on the sign. They span 0.10 eV, or 10% of their mean size.", "parts_in_r²SCAN_eV": {"initial_state": 1.1, "screening": -0.08}, "alignment_and_images_included_in_r²SCAN_eV": 0.34, "reference_sites_in_r²SCAN": [{"neighbours": "4 N at 2.06 to 2.07 Å", "Bader_charge_e": 1.87}]}, {"line": "N 1s", "atom": "N3", "which": "an N that is bonded to H, and is on or near a site of its own, 1.0 Å from the nearest part of the defect", "neighbours_in_r²SCAN": "1 H at 1.03 Å, 3 Ga at 2.05 to 2.06 Å and 1 Sc at 2.15 Å", "Bader_charge_in_r²SCAN_e": -1.63, "against": "the line of N in the perfect crystal", "shift_eV": {"r²SCAN": 1.55, "HSE06": 1.57, "PBEsol": 1.39}, "agreement_between_methods": "The three methods agree on the sign. They span 0.18 eV, or 12% of their mean size.", "parts_in_r²SCAN_eV": {"initial_state": 1.23, "screening": 0.32}, "alignment_and_images_included_in_r²SCAN_eV": 0.35, "reference_sites_in_r²SCAN": [{"neighbours": "4 Ga at 1.95 Å", "Bader_charge_e": -1.61}]}, {"line": "Ga 2p", "atom": "Ga8", "which": "of the Ga at and around the defect, the one with the largest initial-state shift, which is on or near a site of its own, 2.1 Å from the nearest part of the defect", "neighbours_in_r²SCAN": "4 N at 1.91 to 2.05 Å", "Bader_charge_in_r²SCAN_e": 1.6, "against": "the line of Ga in the perfect crystal", "shift_eV": {"r²SCAN": 0.79, "HSE06": 0.82, "PBEsol": 0.76}, "agreement_between_methods": "The three methods agree on the sign. They span 0.06 eV, or 8% of their mean size.", "parts_in_r²SCAN_eV": {"initial_state": 0.82, "screening": -0.03}, "alignment_and_images_included_in_r²SCAN_eV": 0.35, "reference_sites_in_r²SCAN": [{"neighbours": "4 N at 1.95 Å", "Bader_charge_e": 1.61}]}], "structure_in_r²SCAN": {"shape": "One Sc lies on a 4-fold site of Ga, with 4 N at 2.04 to 2.15 Å. One H lies between the sites, with 1 N at 1.03 Å. Those two atoms are 3.17 Å apart.", "largest_force_eV_per_Å": 0.02, "triplet_above_the_closed_shell_at_this_structure_and_k_point_eV": 3.16, "nearest_and_most_shifted_atoms": {"columns": "atom, x, y and z (Å from the defect's middle), Bader charge (e), and initial-state shift (eV; Ga 2p, N 1s and Sc 2p) from its own site in the perfect crystal, or for one of the defect's own atoms from its reference", "rows": ["Sc1 -1.310 -0.752 0.487 +1.90 +1.10", "H2 1.310 0.753 -0.486 +0.42 –", "N3 0.465 0.266 -0.169 -1.63 +1.23", "N4 -3.044 0.164 -0.090 -1.66 +0.02", "N5 -1.382 -2.713 -0.089 -1.66 +0.03", "N6 -1.375 -0.793 2.550 -1.66 +0.08", "Ga7 1.927 -0.906 0.653 +1.60 +0.82", "Ga8 0.179 2.119 0.652 +1.60 +0.82", "Ga9 0.194 0.114 -2.204 +1.60 +0.78", "N10 3.404 0.115 -0.060 -1.62 +0.47", "N11 1.801 2.888 -0.060 -1.62 +0.47", "Ga12 3.405 1.966 0.593 +1.62 +0.41", "Ga13 3.405 0.111 -2.028 +1.61 +0.40", "Ga14 1.800 2.893 -2.027 +1.61 +0.40", "N15 1.809 -0.811 -2.674 -1.61 +0.44", "N16 0.202 1.974 -2.675 -1.61 +0.44", "N17 -1.416 -0.817 -2.630 -1.62 +0.61", "N18 0.197 1.964 2.559 -1.61 +0.50", "N19 1.795 -2.671 -0.064 -1.61 +0.51", "N20 -1.414 2.888 -0.065 -1.61 +0.51"]}, "references": {"Sc_Ga(0)": "One Sc lies on a 4-fold site of Ga, with 4 N at 2.06 to 2.07 Å."}, "primitive_cell_Å": ["3.1839 0.0000 0.0000", "-1.5920 2.7574 0.0000", "0.0000 0.0000 5.1846"], "supercell_matrix": [[3, -1, 1], [-2, -3, 2], [1, -2, -2]], "nearest_image_Å": 12.6}, "run_times": ["r²SCAN relaxation in VASP, with core levels and a triplet's single point, 2 runs (156 to 157 atoms): 599 to 1,804 s each on 16 vCPUs (AMD EPYC, Intel Xeon).", "r²SCAN relaxation of the perfect cell in VASP, with core levels (156 atoms): 701 s on 16 vCPUs (AMD EPYC).", "r²SCAN single point in VASP, and its Bader charges in critic2, 3 runs (156 to 157 atoms): 527 to 776 s each on 16 vCPUs (AMD EPYC).", "r²SCAN single points without a core hole and with each, in VASP, from a semilocal warm-up, 4 runs (156 to 157 atoms): 970 to 3,024 s each on 16 vCPUs (AMD EPYC, Intel Xeon).", "HSE06 single point without a core hole, in VASP, from a semilocal warm-up, 3 runs (156 to 157 atoms): 2,914 to 3,052 s each on 16 vCPUs (AMD EPYC, Intel Xeon).", "HSE06 single point with a core hole, in VASP, from a semilocal warm-up, 6 runs (156 to 157 atoms): 1,786 to 3,671 s each on 16 vCPUs (AMD EPYC, Intel Xeon).", "PBEsol single points without a core hole and with each, in VASP, from a semilocal warm-up, 4 runs (156 to 157 atoms): 486 to 1,444 s each on 16 vCPUs (AMD EPYC, Intel Xeon).", "PBEsol single point without a core hole, in VASP, from a semilocal warm-up (156 atoms): 181 s on 16 vCPUs (Intel Xeon)."]}